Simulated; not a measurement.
{"formula": "AgNb3O8", "space_group": "Ibam", "property": "electric field gradients and quadrupole couplings", "method": {"name": "r²SCAN", "program": "dft", "known_error": "In our tests on 74 crystals, 83 quadrupole couplings of various elements lay typically 10% from the measured ones, and within 25% four times in five, though small ones can be far off."}, "notes": ["The gradients are for atoms at rest. Vzz is the tensor's principal value of largest size. A coupling is the size of eQVzz/h, for the isotope's tabulated quadrupole moment Q (Stone, IAEA, INDC(NDS)-0833, 2021). A site's number counts its element's sites in the structure's order.", "The remaining notes are on the crystal's structure and ground state.", "The measured crystal that matches it was made under high pressure, and may be only metastable at normal pressure.", "A real form can lie above another if it is made at high pressure or temperature. DFT can also misrank two forms, as r²SCAN puts rutile above anatase, and hcp Co above bcc.", "r²SCAN puts Cu's and Ag's filled d levels too high, so such a compound's gap is typically 0.8 to 1.5 eV too narrow, and can close."], "caution": "Some of these results are doubtful; see the notes after them.", "values": {"sites": {"Ag": {"Vzz_1e21_V_per_m2": 4.56, "asymmetry": 0.59}, "Nb1": {"Vzz_1e21_V_per_m2": -5.11, "asymmetry": 0.53, "Vzz_axis": "along c", "isotope": "93Nb", "quadrupole_coupling_size_MHz": 39.6, "highest_NQR_line_MHz": 6.44}, "Nb2": {"Vzz_1e21_V_per_m2": -12.7, "asymmetry": 0.95, "Vzz_axis": "towards a neighbouring O", "isotope": "93Nb", "quadrupole_coupling_size_MHz": 98.6, "highest_NQR_line_MHz": 15.2}, "O1": {"Vzz_1e21_V_per_m2": -1.78, "asymmetry": 0.2, "isotope": "17O", "quadrupole_coupling_size_MHz": 1.1, "highest_NQR_line_MHz": 0.328}, "O2": {"Vzz_1e21_V_per_m2": -3.56, "asymmetry": 0.26, "isotope": "17O", "quadrupole_coupling_size_MHz": 2.2, "highest_NQR_line_MHz": 0.652}, "O3": {"Vzz_1e21_V_per_m2": 3.05, "asymmetry": 0.26, "isotope": "17O", "quadrupole_coupling_size_MHz": 1.89, "highest_NQR_line_MHz": 0.559}}}, "structure": {"cell": {"a": 7.396, "b": 10.359, "c": 7.048}, "sites": [["Ag", "4a", 0, 0, 0.25], ["Nb", "4b", 0.5, 0, 0.25], ["Nb", "8j", 0.2453, 0.2338, 0], ["O", "8j", 0.0124, 0.1684, 0], ["O", "8j", 0.1097, 0.5744, 0], ["O", "16k", 0.1924, 0.3581, 0.1994]], "relaxed_in": "r²SCAN", "starting_structure": "a measured one from the Crystallography Open Database"}, "ground_state": {"method": "r²SCAN", "program": "dft", "energy_above_hull_meV_per_atom": 9, "magnetic_order": "none"}, "notes_on_the_results": {"notes": ["By Löwdin's projections, Nb1's d orbitals hold 2.95 electrons, and dxy + dx²−y² − (dxz + dyz)/2 − dz² is −0.04, with z along the axis of Vzz; Nb2's d orbitals hold 3.01 electrons, and dxy + dx²−y² − (dxz + dyz)/2 − dz² is −0.05, with z along the axis of Vzz. These counts move charge from anions to cations, so they compare only between sites with like neighbours, and to about 0.03 electron. A positive imbalance makes Vzz more positive, but uneven p orbitals, which aren't counted, often outweigh it.", "Where the asymmetry is near 1, Vzz's sign and axis say little.", "The remaining notes are on the crystal's structure and ground state.", "The crystal lies 9 meV per atom above another structure of this formula, one built by analogy with a form of AgTa₃O₈, in space group P2_1/c."]}, "run_times": {"this_property": ["r²SCAN single point with electric field gradients (24 atoms, 144 k-points): 19 s on 4 vCPUs (AMD EPYC).", "r²SCAN single point (24 atoms, 144 k-points): 22 s on 4 vCPUs (AMD EPYC).", "Together these used 2.7 vCPU-minutes."]}}